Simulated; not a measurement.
{"material": "amorphous Ni₈₃P₁₁Zr₆", "nominal_atomic_percent": {"Ni": 83.0, "P": 11.0, "Zr": 6.0}, "how_its_cells_were_made": "The learned potential PET-MAD-S 1.6 cooled 6 melts of about 100 atoms (starting temperature 1600 to 1700 K) at 17 to 53 K/ps, with its pressure corrected to DFT's, to 45% of their starting temperature, and then to 300 K in a few ps. VASP, in r²SCAN at one k-point, with collinear spin from a ferromagnetic start, then relaxed each glass's atoms and volume at 0 K. So fast a quench leaves more disorder than a real glass has, and the composition may really crystallise or unmix.", "cell": "Number 3 of 5. One cell's values scatter about the glass's.", "atoms_in_the_cell": {"Ni": 81, "P": 10, "Zr": 6}, "structure": {"method": "A learned potential's quench, relaxed in r²SCAN by VASP.", "cubic_cell_side_angstrom": 10.326, "positions_angstrom": {"Ni": [[9.36, 3.7, 5.18], [2.01, 4.12, 9.03], [1.75, 7.77, 6.04], [7.67, 0.74, 10.11], [4.04, 7.22, 6.66], [7.72, 3.25, 9.75], [0.12, 9.97, 2.89], [0.68, 8.07, 8.2], [3.2, 6.36, 4.54], [1.98, 0.12, 1.5], [9.45, 2.9, 1.15], [3.44, 3.33, 0.35], [5.12, 2.55, 6.32], [5.51, 2.15, 10.27], [1.43, 10.18, 9.44], [3.35, 2.89, 4.48], [1.27, 1.86, 5.6], [6.44, 4.0, 4.94], [4.22, 4.79, 6.19], [6.53, 2.03, 8.12], [6.06, 8.41, 6.06], [7.1, 8.74, 9.16], [4.03, 9.67, 2.44], [5.94, 0.27, 6.6], [1.99, 8.47, 3.4], [9.43, 1.22, 4.54], [1.4, 4.5, 4.92], [7.79, 5.52, 9.0], [8.04, 4.96, 1.32], [6.11, 5.24, 2.67], [9.96, 4.17, 9.5], [4.41, 0.84, 8.2], [9.79, 6.14, 5.45], [7.39, 7.15, 2.4], [4.14, 3.14, 8.4], [2.0, 5.67, 7.14], [3.44, 1.02, 10.26], [8.16, 0.45, 7.54], [8.65, 8.88, 1.1], [5.92, 0.66, 1.74], [6.12, 6.74, 7.7], [2.51, 0.52, 3.83], [2.99, 5.91, 0.31], [6.14, 4.33, 7.7], [4.9, 8.86, 8.13], [2.87, 7.49, 8.79], [10.17, 5.91, 0.86], [3.49, 0.85, 6.02], [7.69, 5.56, 6.35], [3.67, 8.99, 0.1], [1.31, 2.12, 0.07], [3.97, 8.87, 4.86], [7.78, 9.97, 5.17], [8.1, 5.39, 3.92], [7.47, 2.03, 5.79], [9.82, 7.3, 2.92], [3.38, 4.45, 2.36], [0.53, 3.62, 7.19], [10.08, 4.68, 2.96], [1.32, 4.18, 1.1], [8.45, 3.6, 7.54], [4.09, 5.53, 8.46], [10.05, 0.57, 0.75], [8.03, 3.05, 3.3], [9.45, 9.64, 9.2], [5.7, 6.5, 4.78], [9.82, 1.77, 8.87], [6.04, 8.75, 1.1], [10.11, 8.81, 4.98], [1.72, 6.15, 2.38], [6.16, 8.94, 3.55], [9.16, 7.35, 9.59], [2.66, 9.52, 7.53], [0.27, 10.3, 7.1], [5.13, 7.15, 9.88], [8.32, 0.75, 2.42], [7.88, 7.53, 4.75], [9.84, 5.8, 7.73], [3.53, 1.83, 2.16], [2.11, 1.74, 8.07], [5.49, 3.02, 2.47]], "P": [[8.45, 9.05, 3.29], [7.26, 2.43, 1.37], [4.59, 4.68, 4.06], [9.58, 1.91, 6.62], [2.64, 3.37, 6.64], [1.06, 6.1, 9.25], [1.72, 9.87, 5.53], [7.27, 6.99, 0.29], [5.54, 10.23, 9.83], [1.08, 6.66, 4.31]], "Zr": [[4.33, 7.15, 2.31], [0.92, 2.38, 2.95], [5.39, 1.02, 4.2], [8.58, 8.16, 7.1], [5.58, 4.72, 0.12], [1.07, 8.2, 0.75]]}}, "density": {"method": "The volume that VASP's r²SCAN gave after the learned potential's quench.", "known_error": "Against 31 measured amorphous metals it was 3% high on average, and its root-mean-square error in a change was 9%.", "g_per_cm3": 8.46}}